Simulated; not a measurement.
{"formula": "Cs5SiP3", "space_group": "Pnma", "property": "Bader charges", "method": {"name": "r²SCAN+rVV10, with Bader's analysis of the density", "program": "our DFT code", "known_error": "In our tests on over 100 crystals, our DFT code's and VASP's mean charges of an element differed by 0.01 e in the median, and by about 0.3 e at most, in perchlorates, where our DFT code's match a calculation with all the electrons."}, "notes": ["A Bader charge is not an oxidation state: in a salt it's usually smaller, and in an alloy it also counts how the atoms share the space.", "Our own script averages the atoms' charges, and gives any maximum of the density on a bond between two like atoms of a non-metal or metalloid to those atoms."], "caution": "The crystal's structure or ground state is in some doubt; see the notes after the results.", "structure": {"cell": {"a": 14.034, "b": 5.961, "c": 15.394}, "sites": [["Cs", "4c", 0.0468, 0.25, 0.1543], ["Cs", "4c", 0.0625, 0.25, 0.4529], ["Cs", "4c", 0.1199, 0.25, 0.6884], ["Cs", "4c", 0.2762, 0.25, 0.2966], ["Cs", "4c", 0.3543, 0.25, 0.5513], ["Si", "4c", 0.2604, 0.25, 0.9367], ["P", "4c", 0.1062, 0.25, 0.9152], ["P", "4c", 0.3066, 0.25, 0.0723], ["P", "4c", 0.3634, 0.25, 0.8292]], "relaxed_in": "r²SCAN+rVV10", "starting_structure": "a measured one from the Crystallography Open Database"}, "values": {"mean_charges_e": {"Cs": 0.7, "Si": 1.71, "P": -1.74}, "mean_basin_volumes_Å3": {"Cs": 36.8, "Si": 13.1, "P": 41.6}}, "ground_state": {"method": "r²SCAN+rVV10", "program": "our DFT code", "energy_above_hull_meV_per_atom": 0, "magnetic_order": "none"}, "notes_on_the_results": {"notes": ["The remaining notes are on the crystal's structure and ground state.", "At its size, the gap in r²SCAN+rVV10 is typically 20 to 40% too narrow, by our tests, and can be under half the real one."]}, "run_times": {"this_property": ["Our DFT code, r²SCAN+rVV10 single point with Bader charges (36 atoms, 32 k-points): 42 s on 16 vCPUs (AMD EPYC)."]}}